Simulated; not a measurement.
{"formula": "CrPdPt3", "space_group": "C2/m", "property": "relaxed structure and formation energy", "method": {"name": "r²SCAN", "program": "dft", "known_error": "On magnetic metals in our tests, it missed measured formation enthalpies by 0.08 eV per atom and volumes by 2% on average. Its competing phases and elements may have used any of our builds. Put on one zero, their energies agreed within 0.13 meV per atom in nine of ten, but about one magnetic run in fifty ended in another state."}, "notes": ["A learned potential took the relaxation's first steps, and DFT finished it. No distortion of lower symmetry was looked for, except any that an order of spins or orbitals brings, so the crystal may be unstable against one.", "The values with spin–orbit coupling rest on a further run, with no atom moved and the spins started along c. All the others leave it out.", "The hull is built from a list of measured and predicted phases of these elements, in the same method. Most of those were relaxed by a learned potential and then loosely by DFT, which in a few left the potential's cell as it was.", "In our tests the cohesive energies of 22 transition metals missed by 0.4 eV per atom on average, and a compound carries its elements' errors in proportion.", "The states at the Fermi level are averaged over about 0.1 eV.", "A label such as Pt1 counts that element's sites, in the structure's order.", "The formation energy is relative to antiferromagnetic bcc Cr, fcc Pd (ferromagnetic in r²SCAN, unlike the real metal; the moments lower that metal by about 10 meV per Pd atom) and fcc Pt.", "Our list of phases has no other structure of this formula, so none was compared.", "r²SCAN puts the magnetic metals Cr, Fe and Co too low in energy beside many of their compounds, so one that has been made can seem unstable, most of all where that element is among its competing phases. In our tests, the formation energies of CoSb, Co₂P, Zr₂Co, HfCo₂, FeGe, FeSi and Cr₃Si lay about 0.1 to 0.2 eV per atom above measured ones, but those of Pt's alloys with Cr or Fe (CrPt₃, FePt, FePt₃ and Fe₃Pt) lay about as far below.", "A non-collinear magnetic order, of which none was calculated, may be lower.", "r²SCAN can give a metal moments that are too large, or that the real one lacks, and can choose the wrong order."], "structure": {"cell": {"a": 8.777, "b": 3.89, "c": 8.692, "beta": 89.68}, "sites": [["Cr", "4i", 0.1539, 0, 0.0507], ["Pd", "4i", 0.0476, 0, 0.3446], ["Pt", "4i", 0.2573, 0, 0.7611], ["Pt", "4i", 0.3489, 0, 0.4484], ["Pt", "4i", 0.4424, 0, 0.1419]], "relaxed_in": "r²SCAN", "before_relaxation": {"source": "a calculated one from the Alexandria database", "space_group": "C2/m", "cell": {"a": 8.825, "b": 3.897, "c": 8.731, "beta": 90.1}, "sites": [["Cr", "4i", 0.1468, 0, 0.0531], ["Pd", "4i", 0.047, 0, 0.3441], ["Pt", "4i", 0.2573, 0, 0.7655], ["Pt", "4i", 0.3479, 0, 0.4483], ["Pt", "4i", 0.4413, 0, 0.1389]]}}, "values": {"formation_energy_eV_per_atom": -0.215, "energy_above_hull_meV_per_atom": 57, "cohesive_energy_eV_per_atom": 5.14, "band_gap_eV": 0.0, "states_at_fermi_level_per_eV_per_atom": 0.9, "unenhanced_sommerfeld_coefficient_mJ_per_K2_per_mol_of_atoms": 2.12, "density_g_per_cm3": 16.64, "volume_Å3_per_atom": 14.84, "magnetic_order": "antiferromagnetic", "kind_of_order_is_decided_in_this_method": true, "net_moment_μB_per_formula_unit": 0.0, "formation_energy_with_spin_orbit_eV_per_atom": -0.206, "band_gap_with_spin_orbit_eV": 0.0, "states_at_fermi_level_with_spin_orbit_per_eV_per_atom": 0.94, "dimensions_of_bonding": 3, "is_polar": false, "nearest_neighbours_Å": {"Cr–Pt": 2.66, "Pt–Pt": 2.66, "Cr–Pd": 2.71}, "neighbours": {"Cr": "8 Pt at 2.66 to 2.80 Å, 1 Pd at 2.71 Å and 3 Cr (2 at 2.72 and 1 at 2.85 Å) [cuboctahedron]", "Pd": "1 Cr at 2.71 Å, 10 Pt at 2.75 to 2.83 Å and 1 Pd at 2.82 Å [cuboctahedron]", "Pt1": "3 Cr (2 at 2.66 and 1 at 2.67 Å), 3 Pd (2 at 2.75 and 1 at 2.83 Å) and 6 Pt (2 at 2.75, 1 at 2.77 and 3 at 2.83 Å) [cuboctahedron]", "Pt2": "7 Pt at 2.75 to 2.83 Å and 5 Pd (2 at 2.76 and 3 at 2.80 Å) [cuboctahedron]", "Pt3": "5 Cr (1 at 2.66, 2 at 2.70 and 2 at 2.80 Å), 5 Pt at 2.66 to 2.78 Å and 2 Pd at 2.79 Å [cuboctahedron]"}, "lowest_mixture_of_other_formulas": [{"formula": "CrPd2Pt5", "space_group": "I4/mmm", "share_of_atoms": 0.48, "formation_energy_eV_per_atom": -0.201, "structure_is_by_analogy": true}, {"formula": "CrPt2", "space_group": "I4/mmm", "share_of_atoms": 0.36, "formation_energy_eV_per_atom": -0.413, "structure_is_from": "our own calculations"}, {"formula": "CrPd4Pt3", "space_group": "Immm", "share_of_atoms": 0.16, "formation_energy_eV_per_atom": -0.171, "structure_is_by_analogy": true}], "energy_above_that_mixture_meV_per_atom": 57}, "run_times": {"relaxation_and_ground_state": ["The learned potential PET-OMat, first guess at the structure, which DFT may not use (10 atoms): 13 s on 4 vCPUs (AMD EPYC).", "r²SCAN single point, 2 runs (10 atoms): 8 s (243 k-points, light settings) and 18 s (72 k-points, spin-polarised) on 4 vCPUs (AMD EPYC).", "r²SCAN single point, 18 runs (spin-polarised): from 6 s (10 atoms, 243 k-points, light settings) to 71 s (20 atoms, 120 k-points, light settings) on 16 vCPUs, summing to 6.5 min.", "r²SCAN relaxation, 3 runs (spin-polarised): from 27 s (20 atoms, 160 k-points, 6 steps) to 83 s (20 atoms, 320 k-points, 4 steps) on 16 vCPUs, summing to 2.4 min.", "r²SCAN single point with band energies (20 atoms, 320 k-points, bands at 232 k-points, spin-polarised): 1.7 min on 16 vCPUs (AMD EPYC).", "r²SCAN single point with density of states (20 atoms, 80 k-points, 640-point k-mesh for the density of states, spin-polarised): 59 s on 16 vCPUs (Intel Xeon).", "r²SCAN+SOC single point with density of states (20 atoms, 80 k-points, 640-point k-mesh for the density of states): 6.4 min on 16 vCPUs (Intel Xeon).", "Together these used 4.9 vCPU-hours."]}}